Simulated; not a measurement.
{"formula": "BaRh2Ge4S6", "space_group": "Pbca", "property": "point defect", "of": {"defect": "interstitial H"}, "method": {"name": "HSE06 supercell at one k-point, with the atoms held where r²SCAN left them after a search in PBEsol, and corrected for its size", "program": "VASP 6.6.1, with our DFT code for the band gap and the permittivities, and pydefect 0.10.1 for the correction", "known_error": "Hydrogen's levels were 0.09 eV from measured ones on average in eight semiconductors."}, "notes": ["Charges from +1 to −1 were calculated, in a supercell of 104 atoms whose images lie 8.4 Å apart. There, at one mean-value k-point, away from Γ, VASP relaxed 14 defect structures with PBEsol, and then, with r²SCAN, the best at each charge that the defect held. A relaxation stops, often at its first step in the second functional, once it is predicted to gain under 4 meV more in the first or 8 meV in the second, and that gain is counted. One that runs out of steps may have up to 50 meV left. The size correction (after Kumagai and Oba) uses a static permittivity of 16.2 to 18.6 by axis.", "Only its likeliest places were calculated, so a lower one may have been missed. Only the nearest neighbours are listed, so longer bonds may be left out.", "The remaining notes are on the crystal's structure and ground state.", "The gap in r²SCAN is typically 20 to 30% too narrow, by our tests."], "caution": "Some of these results are doubtful; see the notes after them.", "structure": {"cell": {"a": 5.93, "b": 29.333, "c": 5.989}, "sites": [["Ba", "4a", 0, 0, 0], ["Rh", "8c", 0.0126, 0.2005, 0.4953], ["Ge", "8c", 0.0815, 0.6234, 0.9187], ["Ge", "8c", 0.1101, 0.6841, 0.3799], ["S", "8c", 0.0041, 0.5516, 0.0044], ["S", "8c", 0.0119, 0.1135, 0.9625], ["S", "8c", 0.1258, 0.2233, 0.8813]], "relaxed_in": "r²SCAN", "starting_structure": "a measured one from the Crystallography Open Database"}, "values": {"host_band_gap_eV": 2.06}, "ground_state": {"method": "r²SCAN", "program": "our DFT code", "energy_above_hull_meV_per_atom": 13, "magnetic_order": "none"}, "notes_on_the_results": {"notes": ["VASP then ran HSE06 on two of the defect's structures and on the perfect cell, with the atoms held. Those are the states that were stable in r²SCAN or might become so, and the hybrid hasn't tested any other charge. The valence-band top is the perfect cell's highest level, moved by r²SCAN's step from its k-point to the true top, and the gap of 2.1 eV is HSE06's by our DFT code.", "As the Fermi level rises through the gap, the defect's charge seems to go from +1 to −1. (+1/−1) isn't settled: at a charge of 0, the search for a trapped electron found only one that has at most a quarter of its orbital on any one atom, and whose depth this method can't give. Whatever that state's energy, the charges +1 and −1 cross 1.52 eV above the valence-band top and 0.54 eV below the conduction-band bottom, so the donor level is at least that deep. The charge of −1 may not be stable at all, since the state at a charge of 0 may lie lower.", "Counting from the valence-band top, the study from r²SCAN's energies, in the same gap, has (+1/−1) unsettled at 1.40 eV.", "At a charge of +1, it has 1 S at 1.38 Å. At a charge of −1, it has 1 Ge at 1.55 Å."]}, "run_times": {"this_property": ["Our DFT code, r²SCAN single point (52 atoms, 18 k-points): 15 s on 16 vCPUs (AMD EPYC).", "Our DFT code, HSE06 single point with band energies (52 atoms, 9 k-points, bands at 2 k-points): 5.7 min on 32 vCPUs (AMD EPYC).", "Our DFT code, r²SCAN single point with band energies (52 atoms, 25 k-points, bands at 4 k-points): 20 s on 16 vCPUs (AMD EPYC).", "Our DFT code, r²SCAN DFPT Γ-point phonons, permittivity and Born charges with their ground state (52 atoms, 25 k-points, further k-points of its own for the field's response): 12 min on 16 vCPUs (AMD EPYC).", "pydefect, finite-size charge corrections, 37 runs: 2 to 13 s each on 4 vCPUs, summing to 3.5 min.", "Its runs, timed or not, include those on the perfect crystal, and the semilocal search for the defect's structures."]}}